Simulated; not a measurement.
{"formula": "La3AuO6", "space_group": "P2/m", "property": "large polarons", "method": {"name": "r²SCAN, by Fröhlich's model and Feynman's solution of it, from the band masses, the Born charges and the vibrations at Γ", "program": "dft", "known_error": "In our tests on six simple semiconductors and halides, the electrons' coupling lay within 20% of the value that follows from measurements in five (listed by Devreese, arXiv:cond-mat/0004497) and was half of it in CuCl (whose measured phonon we took from memory), and holes, edges of d or f bands and compounds of Pb, Bi or Po weren't tested."}, "notes": ["Spin–orbit coupling is left out. Where an edge is made of the levels of Au, other than s levels, it can change that carrier's mass severalfold, and the other values change with the mass.", "Masses are in electron masses, at the polar phonons' energy from each band edge, and α is the Fröhlich coupling. The model leaves out short-range forces, which can trap a carrier whatever its α.", "Here k is in the reciprocal vectors of the cell that is given.", "The remaining notes are on the crystal's structure and ground state.", "In our tests on compounds of Rh, Ir, Pd, Pt or Au with oxygen or a halogen, the gap in r²SCAN was typically 30 to 50% narrower than HSE06's, which may itself be too wide."], "values": {"electron_frohlich_coupling": 3.22, "electron_polaron_binding_meV": 174, "electron_polaron_mass_m_e": 3.0, "hole_frohlich_coupling": null, "hole_polaron_binding_meV": null, "hole_polaron_mass_m_e": null, "mean_longitudinal_polar_phonon_meV": 52}, "structure": {"cell": {"a": 3.993, "b": 5.75, "c": 6.979, "beta": 104.16}, "sites": [["La", "1a", 0, 0, 0], ["La", "2n", 0.3859, 0.5, 0.726], ["Au", "1c", 0, 0, 0.5], ["O", "2j", 0.5, 0.2537, 0], ["O", "4o", 0.1378, 0.2494, 0.3336]], "relaxed_in": "r²SCAN", "starting_structure": "a guess, made by putting other elements into another crystal's structure, and relaxing or resizing it with learned potentials"}, "ground_state": {"method": "r²SCAN", "program": "dft", "energy_above_hull_meV_per_atom": 0, "magnetic_order": "none"}, "notes_on_the_results": {"notes": ["ε∞ is 4.82 and ε₀ is 18.3, and 1/ε∞ − 1/ε₀, as a mean over directions, is 0.153. The longitudinal polar modes that screen most lie between 18 and 80 meV. One mean stands for them only roughly.", "Electrons, at the zone-boundary point k = (0, 0.5, 0.5): the conductivity mass is 1.3, and α uses ⟨√m⟩² = 1.5. Summed over the polar modes, α is 3.22, and with a mean phonon of 51 meV the length √(ħ/2mω) is 7.0 Å. The polaron is bound by 174 meV, and its mass is 3.0. With the band's anisotropy, the coupling is taken to add to the polaron's mass as α = 3.68 would in a round band. By direction and band, the masses run from about 0.71 to 4.0 or more, so one mass stands for them only roughly.", "Holes, at the zone-boundary point k = (0.5, 0.5, −0.5): the conductivity mass is 1.9, and α uses ⟨√m⟩² = 2.0. Summed over the polar modes, α is 3.69, and with a mean phonon of 52 meV the length √(ħ/2mω) is 6.0 Å. The polaron is bound by 201 meV, and its mass is 4.6. By direction and band, the masses run from about 1.3 to 5.1 or more, so one mass stands for them only roughly. None of these numbers for the holes counts as a value, since in r²SCAN another valley at a point near k = (0, 0.5, 0.5), or a flat stretch of the band, lies within 0.05 eV of their edge, and the model leaves that out."]}, "run_times": {"this_property": ["r²SCAN DFPT Γ-point phonons, permittivity and Born charges with their ground state (10 atoms, 90 k-points, further k-points of its own for the field's response): 32 s on 16 vCPUs (Intel Xeon).", "r²SCAN single point with band energies, 5 runs (10 atoms, 60 k-points): from 7 s (bands at 30 k-points) to 31 s (bands at 105 k-points) on 4 vCPUs (Intel Xeon), summing to 92 s.", "Together these used 15 vCPU-minutes."]}}